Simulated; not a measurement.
{"formula": "Ga2Te2Se", "space_group": "Imm2", "property": "band gap under pressure", "method": {"name": "r²SCAN+rVV10, from cells of slightly less and more volume with the shape and atoms relaxed, at 0 K", "program": "dft", "known_error": "In our tests of r²SCAN on nine mostly stiff crystals without moments, the gap's dE/d ln V was on average 1.0 eV from the measured one and its dE/dP 7 meV per GPa, though a soft crystal's error per GPa can be many times that."}, "notes": ["The slopes leave out spin–orbit coupling, which can change them.", "The remaining notes are on the crystal's structure and ground state.", "The gap in r²SCAN+rVV10 is typically 20 to 30% too narrow, by our tests.", "With spin–orbit coupling a gap in r²SCAN+rVV10 is usually too narrow, so it needn't be nearer the real one than the gap without."], "caution": "Some of these results are doubtful; see the notes after them.", "structure": {"cell": {"a": 4.118, "b": 12.163, "c": 5.855}, "sites": [["Ga", "4d", 0, 0.1542, 0], ["Te", "4d", 0, 0.3456, 0.2119], ["Se", "2a", 0, 0, 0.2428]], "relaxed_in": "r²SCAN+rVV10", "starting_structure": "a calculated one, made by putting other elements into a structure from the Materials Project or the Crystallography Open Database and relaxing it with the learned potential PET-OMat"}, "values": {"gap_slope_with_pressure_meV_per_GPa": -86.7, "gap_slope_with_log_volume_eV": 2.58, "least_direct_gap_slope_with_log_volume_eV": null, "hydrostatic_bulk_modulus_GPa": 29.7}, "measured": ["Measured on Ga2SeTe2 (defect zincblende, periodic 2D vacancy structures, F-43m): bulk modulus 45 GPa (powder, 300 K, high-pressure X-ray diffraction in diamond anvil cell).", "Measured on Ga2SeTe2 (defect zincblende, semi-periodic 2D vacancy structures, F-43m): bulk modulus 40.5 GPa (powder, 300 K, high-pressure X-ray diffraction in diamond anvil cell)."], "ground_state": {"method": "r²SCAN+rVV10", "program": "dft", "energy_above_hull_meV_per_atom": 17, "band_gap_eV": 1.41, "band_gap_with_spin_orbit_eV": 1.27, "magnetic_order": "none"}, "notes_on_the_results": {"notes": ["With 2% less and more volume (steps of 0.02 in ln V), and the shape and atoms relaxed, the pressure changes by +0.63 and −0.56 GPa, which is a bulk modulus of 29.7 GPa. Each 1% of volume changes a by 0.24%, b by 0.22% and c by 0.54%.", "The r²SCAN+rVV10 gap changes by −54 meV when squeezed and by +49 meV when stretched, so dE/d ln V is 2.58 eV and dE/dP is −86.7 meV per GPa.", "The least direct gap changes by −49 meV when squeezed and by −33 meV when stretched. Those make no single slope. The squeezed side alone gives a dE/d ln V of 2.45 eV and the stretched side −1.63, and neither counts as a result."]}, "run_times": {"this_property": ["r²SCAN+rVV10 relaxation in a fixed cell, 4 runs (5 atoms, 243 k-points): from 19 s to 54 s (both of those: 4 steps) on 4 vCPUs, summing to 2.1 min.", "r²SCAN+rVV10 relaxation in a fixed cell, 2 runs (5 atoms, 243 k-points): 5 s (3 steps) and 5 s (1 step) on 16 vCPUs (AMD EPYC).", "r²SCAN+rVV10 single point with band energies, 3 runs (5 atoms, 64 k-points, bands at 32 k-points): 10 to 11 s each on 4 vCPUs (Intel Xeon), summing to 32 s.", "Together these used 13 vCPU-minutes."]}}